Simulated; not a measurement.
{"formula": "La4MgTe7", "space_group": "Cm", "property": "electric field gradients and quadrupole couplings", "method": {"name": "r²SCAN+rVV10", "program": "dft", "known_error": "In our tests on 74 crystals, 83 quadrupole couplings of various elements lay typically 10% from the measured ones, and within 25% four times in five, though small ones can be far off."}, "notes": ["The gradients are for atoms at rest. Vzz is the tensor's principal value of largest size. A coupling is the size of eQVzz/h, for the isotope's tabulated quadrupole moment Q (Stone, IAEA, INDC(NDS)-0833, 2021). A site's number counts its element's sites in the structure's order.", "Spin–orbit coupling is left out, which can move the gradients at and beside Te. In our tests it moved some heavy elements' by next to nothing, and Bi's in Bi₂Se₃ by over half.", "The remaining notes are on the crystal's structure and ground state.", "Without spin–orbit coupling, a narrow gap in r²SCAN+rVV10 of a compound of Sb, Te, Hg or Tl can be too wide as well as too narrow.", "With spin–orbit coupling a gap in r²SCAN+rVV10 is usually too narrow, so it needn't be nearer the real one than the gap without."], "caution": "Some of these results are doubtful; see the notes after them.", "values": {"sites": {"La1": {"Vzz_1e21_V_per_m2": -4.46, "asymmetry": 0.08, "Vzz_axis": "towards a neighbouring Te", "isotope": "139La", "quadrupole_coupling_size_MHz": 22.2, "highest_NQR_line_MHz": 4.75}, "La2": {"Vzz_1e21_V_per_m2": -5.05, "asymmetry": 0.47, "Vzz_axis": "at 25° to its shortest bond (to Te)", "isotope": "139La", "quadrupole_coupling_size_MHz": 25.2, "highest_NQR_line_MHz": 5.27}, "La3": {"Vzz_1e21_V_per_m2": -4.76, "asymmetry": 0.77, "Vzz_axis": "along b", "isotope": "139La", "quadrupole_coupling_size_MHz": 23.7, "highest_NQR_line_MHz": 4.75}, "La4": {"Vzz_1e21_V_per_m2": -6.32, "asymmetry": 0.85, "Vzz_axis": "along b", "isotope": "139La", "quadrupole_coupling_size_MHz": 31.5, "highest_NQR_line_MHz": 6.23}, "Mg": {"Vzz_1e21_V_per_m2": -0.58, "asymmetry": 0.34, "isotope": "25Mg", "quadrupole_coupling_size_MHz": 2.78, "highest_NQR_line_MHz": 0.817}, "Te1": {"Vzz_1e21_V_per_m2": 9.18, "asymmetry": 0.53}, "Te2": {"Vzz_1e21_V_per_m2": -13.2, "asymmetry": 0.43}, "Te3": {"Vzz_1e21_V_per_m2": -4.52, "asymmetry": 0.06}, "Te4": {"Vzz_1e21_V_per_m2": -2.25, "asymmetry": 0.38}, "Te5": {"Vzz_1e21_V_per_m2": 4.6, "asymmetry": 0.69}, "Te6": {"Vzz_1e21_V_per_m2": -5.37, "asymmetry": 0.94}, "Te7": {"Vzz_1e21_V_per_m2": -6.38, "asymmetry": 0.91}}}, "structure": {"cell": {"a": 14.666, "b": 4.437, "c": 13.21, "beta": 105.39}, "sites": [["La", "2a", 0, 0, 0], ["La", "2a", 0.1027, 0, 0.4503], ["La", "2a", 0.3085, 0, 0.2224], ["La", "2a", 0.6946, 0, 0.8117], ["Mg", "2a", 0.8714, 0, 0.5808], ["Te", "2a", 0.0287, 0, 0.7722], ["Te", "2a", 0.2691, 0, 0.6629], ["Te", "2a", 0.3359, 0, 0.9658], ["Te", "2a", 0.4631, 0, 0.4903], ["Te", "2a", 0.6614, 0, 0.0648], ["Te", "2a", 0.7305, 0, 0.3725], ["Te", "2a", 0.964, 0, 0.2241]], "relaxed_in": "r²SCAN+rVV10", "starting_structure": "a calculated one from the Alexandria database"}, "ground_state": {"method": "r²SCAN+rVV10", "program": "dft", "energy_above_hull_meV_per_atom": 63, "magnetic_order": "none"}, "notes_on_the_results": {"notes": ["Where the asymmetry is near 1, Vzz's sign and axis say little.", "The remaining notes are on the crystal's structure and ground state.", "The crystal's relaxation moved far from the starting structure."]}, "run_times": {"this_property": ["r²SCAN+rVV10 single point with electric field gradients (12 atoms, 120 k-points): 24 s on 16 vCPUs (AMD EPYC)."]}}